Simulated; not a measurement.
{"formula": "PbSc2S4", "space_group": "Pnma", "property": "electric field gradients and quadrupole couplings", "method": {"name": "r²SCAN", "program": "dft", "known_error": "In our tests on 74 crystals, 83 quadrupole couplings of various elements lay typically 10% from the measured ones, and within 25% four times in five, though small ones can be far off."}, "notes": ["The gradients are for atoms at rest. Vzz is the tensor's principal value of largest size. A coupling is the size of eQVzz/h, for the isotope's tabulated quadrupole moment Q (Stone, IAEA, INDC(NDS)-0833, 2021). A site's number counts its element's sites in the structure's order.", "Spin–orbit coupling is left out, which can move the gradients at and beside Pb. In our tests it moved some heavy elements' by next to nothing, and Bi's in Bi₂Se₃ by over half.", "We haven't compared a gradient at Pb with measurement, so the known error doesn't cover it.", "The remaining notes are on the crystal's structure and ground state.", "Without spin–orbit coupling, the gap in r²SCAN of a compound of Pb, Bi or Po can be far wider than the real one, as it is in PbTe and Bi₂Te₃.", "With spin–orbit coupling a gap in r²SCAN is usually too narrow, so it needn't be nearer the real one than the gap without."], "caution": "Some of these results are doubtful; see the notes after them.", "values": {"sites": {"Pb": {"Vzz_1e21_V_per_m2": 2.28, "asymmetry": 0.2}, "Sc1": {"Vzz_1e21_V_per_m2": -0.62, "asymmetry": 0.74, "Vzz_axis": "along c (towards a neighbouring S)", "isotope": "45Sc", "quadrupole_coupling_size_MHz": 3.31, "highest_NQR_line_MHz": 0.668}, "Sc2": {"Vzz_1e21_V_per_m2": 0.49, "asymmetry": 0.28, "Vzz_axis": "towards a neighbouring S", "isotope": "45Sc", "quadrupole_coupling_size_MHz": 2.58, "highest_NQR_line_MHz": 0.549}, "S1": {"Vzz_1e21_V_per_m2": -2.78, "asymmetry": 0.21, "isotope": "33S", "quadrupole_coupling_size_MHz": 4.66, "highest_NQR_line_MHz": 2.35}, "S2": {"Vzz_1e21_V_per_m2": -2.05, "asymmetry": 0.89, "isotope": "33S", "quadrupole_coupling_size_MHz": 3.44, "highest_NQR_line_MHz": 1.93}, "S3": {"Vzz_1e21_V_per_m2": -2.59, "asymmetry": 0.58, "isotope": "33S", "quadrupole_coupling_size_MHz": 4.35, "highest_NQR_line_MHz": 2.29}, "S4": {"Vzz_1e21_V_per_m2": 2.76, "asymmetry": 0.98, "isotope": "33S", "quadrupole_coupling_size_MHz": 4.62, "highest_NQR_line_MHz": 2.66}}}, "structure": {"cell": {"a": 11.753, "b": 3.768, "c": 13.714}, "sites": [["Pb", "4c", 0.2431, 0.25, 0.1705], ["Sc", "4c", 0.0572, 0.25, 0.3885], ["Sc", "4c", 0.083, 0.25, 0.9038], ["S", "4c", 0.0874, 0.25, 0.5725], ["S", "4c", 0.2975, 0.25, 0.8422], ["S", "4c", 0.3789, 0.25, 0.5294], ["S", "4c", 0.4664, 0.25, 0.2841]], "relaxed_in": "r²SCAN", "starting_structure": "a measured one from the Crystallography Open Database"}, "ground_state": {"method": "r²SCAN", "program": "dft", "energy_above_hull_meV_per_atom": 0, "magnetic_order": "none"}, "notes_on_the_results": {"notes": ["Where the asymmetry is near 1, Vzz's sign and axis say little."]}, "run_times": {"this_property": ["r²SCAN single point with electric field gradients (28 atoms, 64 k-points): 13 s on 16 vCPUs (AMD EPYC)."]}}